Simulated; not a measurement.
{"formula": "La3Pt7Si4", "space_group": "C2/m", "property": "orbital make-up of the electronic states", "method": {"name": "r²SCAN, with Löwdin's projections of the states", "program": "our DFT code", "known_error": "In our tests on 61 crystals, our DFT code and VASP agreed within 0.05 eV on a centre and 1 point on a share nine times in ten, but another choice of orbitals often changes a share by 10 to 60% of itself, and typically moves a centre by 0.1 eV, or by 0.3 for an early metal's d and 0.7 for a metal's p."}, "notes": ["Our DFT code projects the states on free atoms' orbitals, made orthogonal by Löwdin's method, and our own script averages over energy, so counts and shares are approximate.", "A shell's centre is the mean energy of the middle 80% of its filled states, over all its element's atoms, and its marks are the means around their 10% and 90% points. Its count includes its share of the bonds, so a formally empty shell has one too.", "Energies are from the Fermi level, and states are counted down to −12 eV, or −17 for La 5d and Si 3p. A shell may have gaps between its marks, so its centre is a mean and needn't be a level. Weight in a distant band can pull a mark far out, and the centre too.", "Densities of states are of both spins, and are converged to about 5%, except beside narrow peaks and in dips. Those at the Fermi level are averaged over about 0.1 eV, so beside a steep edge they take in its tail.", "The rest of the states lies in shells that aren't named, such as most elements' outer s, or in no orbital, as between the atoms. Most metals' empty p shells aren't projected on, so their neighbours' counts and shares take in part of that weight.", "The d shell of La is wide enough to take in part of the neighbours' states, so its weight in the filled states and at the Fermi level can be too high.", "The f shell of La is empty in the free atom, so its count is mixed in from other states, and its weight in the filled states and at the Fermi level depends much on the projection.", "These states are calculated without spin–orbit coupling, which would split Pt 5d."], "structure": {"cell": {"a": 15.967, "b": 4.138, "c": 9.776, "beta": 126.71}, "sites": [["La", "2a", 0, 0, 0], ["La", "4i", 0.3311, 0, 0.3335], ["Pt", "2c", 0, 0, 0.5], ["Pt", "4i", 0.1707, 0, 0.4138], ["Pt", "4i", 0.3025, 0, 0.9528], ["Pt", "4i", 0.4926, 0, 0.7455], ["Si", "4i", 0.109, 0, 0.8256], ["Si", "4i", 0.3301, 0, 0.7187]], "relaxed_in": "r²SCAN", "starting_structure": "a calculated one from the Alexandria database"}, "values": {"filled_shells": {"La 5d": {"electrons_per_atom": 2.3, "centre_eV": -3.42, "lower_mark_eV": -7.8, "upper_mark_eV": -0.5}, "La 4f": {"electrons_per_atom": 0.2, "centre_eV": -2.64, "lower_mark_eV": -5.4, "upper_mark_eV": -0.4}, "Pt 5d": {"electrons_per_atom": 8.9, "centre_eV": -3.78, "lower_mark_eV": -5.7, "upper_mark_eV": -2.0}, "Si 3p": {"electrons_per_atom": 2.8, "centre_eV": -4.01, "lower_mark_eV": -6.8, "upper_mark_eV": -0.7}}, "states_at_the_fermi_level_per_eV_per_atom": 0.32, "mean_states_per_eV_per_atom_in_ranges_from_the_fermi_level": {"−1.5 to 0 eV": 0.41, "−0.3 to 0 eV": 0.39, "0 to 0.3 eV": 0.37, "0 to 1.5 eV": 0.45}, "shares_at_the_fermi_level_percent": {"Pt 5d": 34, "Si 3p": 24, "La 5d": 23, "La 4f": 3, "the rest": 16}, "states_at_the_fermi_level_per_eV_per_atom_of_its_element": {"La 5d": 0.35, "La 4f": 0.046, "Pt 5d": 0.22, "Si 3p": 0.27}}, "ground_state": {"method": "r²SCAN", "program": "our DFT code", "energy_above_hull_meV_per_atom": 126, "magnetic_order": "none"}, "notes_on_the_results": {"notes": ["Within 1.5 eV of the Fermi level the density of states, per eV and atom and averaged over about 0.1 eV, is highest (0.57) at +0.50 eV. Within 1.5 eV of the Fermi level it is lowest (0.31) at +1.20 eV."]}, "run_times": {"this_property": ["Our DFT code, r²SCAN single point with density of states (14 atoms, 9×9×9 k-mesh, 17×17×17 k-mesh for the density of states): 4.0 min on 16 vCPUs (Intel Xeon)."]}}